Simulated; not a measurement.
{"formula": "LiCo(SO4)(OH)", "space_group": "P2_1/c", "property": "electric field gradients and quadrupole couplings", "method": {"name": "r²SCAN+U (U = 2.3 eV on Co)", "program": "dft", "known_error": "In our tests on 74 crystals, none a known magnet or with a U, 83 quadrupole couplings lay typically 10% from the measured ones, but small ones can be far off, and in four salts with nearly degenerate d orbitals Fe's Mössbauer splittings were mostly 1.6 to 3 times too large."}, "notes": ["The gradients are for atoms at rest. Vzz is the tensor's principal value of largest size. A coupling is the size of eQVzz/h, for the isotope's tabulated quadrupole moment Q (Stone, IAEA, INDC(NDS)-0833, 2021). A site's number counts its element's sites in the structure's order.", "The gradients are those of the magnetic state, whose order, uneven filling of the orbitals or slight distortion can give a site a gradient or an asymmetry that the structure's symmetry forbids. Where it makes a site's atoms differ, the largest is given. An NQR line leaves out the hyperfine field of that order, which would split it.", "Our tests had no ²H. Where water or a CH₃, NH₃ or NH₄ group turns, a measured coupling is an average, and can be far smaller.", "The remaining notes are on the crystal's structure and ground state.", "In our tests on oxides, the gap in r²SCAN with a U missed measured ones by 0.5 eV on average, and was about as often too wide as too narrow.", "r²SCAN+U can choose the wrong magnetic order, or give one to a crystal that really has none."], "caution": "Some of these results are doubtful; see the notes after them.", "values": {"sites": {"Li": {"Vzz_1e21_V_per_m2": -0.079, "asymmetry": 0.77, "isotope": "7Li", "quadrupole_coupling_size_MHz": 0.076, "highest_NQR_line_MHz": 0.042}, "Co": {"Vzz_1e21_V_per_m2": 9.15, "asymmetry": 0.9, "Vzz_axis": "at 49° to its shortest bond (to O)", "isotope": "59Co", "quadrupole_coupling_size_MHz": 92.9, "highest_NQR_line_MHz": 18.2}, "H": {"Vzz_1e21_V_per_m2": 3.73, "asymmetry": 0.02, "isotope": "2H", "quadrupole_coupling_size_MHz": 0.258, "highest_NQR_line_MHz": 0.195}, "S": {"Vzz_1e21_V_per_m2": 1.17, "asymmetry": 0.67, "isotope": "33S", "quadrupole_coupling_size_MHz": 1.97, "highest_NQR_line_MHz": 1.06}, "O1": {"Vzz_1e21_V_per_m2": 13.7, "asymmetry": 0.11, "isotope": "17O", "quadrupole_coupling_size_MHz": 8.49, "highest_NQR_line_MHz": 2.54}, "O2": {"Vzz_1e21_V_per_m2": 13.6, "asymmetry": 0.09, "isotope": "17O", "quadrupole_coupling_size_MHz": 8.41, "highest_NQR_line_MHz": 2.52}, "O3": {"Vzz_1e21_V_per_m2": 14.0, "asymmetry": 0.24, "isotope": "17O", "quadrupole_coupling_size_MHz": 8.68, "highest_NQR_line_MHz": 2.58}, "O4": {"Vzz_1e21_V_per_m2": 14.1, "asymmetry": 0.33, "isotope": "17O", "quadrupole_coupling_size_MHz": 8.72, "highest_NQR_line_MHz": 2.57}, "O5": {"Vzz_1e21_V_per_m2": 8.6, "asymmetry": 0.3, "isotope": "17O", "quadrupole_coupling_size_MHz": 5.32, "highest_NQR_line_MHz": 1.57}}}, "structure": {"cell": {"a": 9.639, "b": 5.414, "c": 7.329, "beta": 110.01}, "sites": [["Li", "4e", 0.0814, 0.0649, 0.3184], ["Co", "4e", 0.4448, 0.2355, 0.377], ["H", "4e", 0.3328, 0.4984, 0.0974], ["S", "4e", 0.2102, 0.5608, 0.5128], ["O", "4e", 0.0942, 0.0815, 0.866], ["O", "4e", 0.1617, 0.6828, 0.0168], ["O", "4e", 0.2404, 0.0551, 0.206], ["O", "4e", 0.349, 0.556, 0.4639], ["O", "4e", 0.4323, 0.0681, 0.6305]], "relaxed_in": "r²SCAN+U (U = 2.3 eV on Co)", "starting_structure": "a measured one from the Crystallography Open Database"}, "ground_state": {"method": "r²SCAN+U", "program": "dft", "energy_above_hull_meV_per_atom": 0, "magnetic_order": "antiferromagnetic"}, "notes_on_the_results": {"notes": ["By Löwdin's projections, Co's d orbitals hold 7.22 electrons, and dxy + dx²−y² − (dxz + dyz)/2 − dz² is +0.35, with z along the axis of Vzz. These counts move charge from anions to cations, so they compare only between sites with like neighbours, and to about 0.03 electron. A positive imbalance makes Vzz more positive, but uneven p orbitals, which aren't counted, often outweigh it.", "Where the asymmetry is near 1, Vzz's sign and axis say little.", "The remaining notes are on the crystal's structure and ground state.", "The electrons with a U may settle in several states, and this is the lowest that a search found in this cell."]}, "run_times": {"this_property": ["r²SCAN+U single point with electric field gradients (36 atoms, 100 k-points, spin-polarised): 1.8 min on 16 vCPUs (AMD EPYC).", "r²SCAN+U single point (36 atoms, 100 k-points, spin-polarised): 64 s on 16 vCPUs (AMD EPYC).", "Together these used 45 vCPU-minutes."]}}